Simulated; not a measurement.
{"formula": "C16H11F3O", "space_group": "P-1", "property": "orbital make-up of the electronic states", "method": {"name": "r²SCAN+rVV10, with Löwdin's projections of the states", "program": "our DFT code", "known_error": "In our tests on 61 crystals, our DFT code and VASP agreed within 0.05 eV on a centre and 1 point on a share nine times in ten, but another choice of orbitals often changes a share by 10 to 60% of itself, and typically moves a centre by 0.1 eV, or by 0.3 for an early metal's d and 0.7 for a metal's p."}, "notes": ["Our DFT code projects the states on free atoms' orbitals, made orthogonal by Löwdin's method, and our own script averages over energy, so counts and shares are approximate.", "A shell's centre is the mean energy of the middle 80% of its filled states, over all its element's atoms, and its marks are the means around their 10% and 90% points. Its count includes its share of the bonds, so a formally empty shell has one too.", "What a shell has below the lowest energy that is counted, as in the 2s bands of N, O and F, is left out, so its count can be short.", "Energies are from the valence-band top, and states are counted down to −12 eV. A shell may have gaps between its marks, so its centre is a mean and needn't be a level. Weight in a distant band can pull a mark far out, and the centre too.", "The shares of the highest filled and the lowest empty state are means over any states that are degenerate with them. Those within 0.3 eV can differ, since a flatter band nearby can outweigh that state.", "The rest of the states lies in shells that aren't named, such as most elements' outer s, or in no orbital, as between the atoms.", "The remaining notes are on the crystal's structure and ground state.", "In a crystal of molecules, the gap in r²SCAN+rVV10 was typically 35 to 45% narrower than by G₀W₀ in our tests."], "structure": {"cell": {"a": 5.242, "b": 7.552, "c": 15.141, "alpha": 94.18, "beta": 96.42, "gamma": 90.24}, "sites": [["C", "2i", -0.0114, 0.1195, 0.1915], ["C", "2i", -0.0044, 0.155, 0.1034], ["C", "2i", 0.0749, 0.5978, 0.359], ["C", "2i", 0.1078, 0.6417, 0.2735], ["C", "2i", 0.1595, 0.1467, 0.3517], ["C", "2i", 0.1837, 0.1813, 0.2574], ["C", "2i", 0.1968, 0.2544, 0.0777], ["C", "2i", 0.2027, 0.2977, 0.9831], ["C", "2i", 0.244, 0.6537, 0.4316], ["C", "2i", 0.3226, 0.7415, 0.2618], ["C", "2i", 0.3521, 0.1831, 0.5072], ["C", "2i", 0.3647, 0.2103, 0.4208], ["C", "2i", 0.3885, 0.2775, 0.2314], ["C", "2i", 0.3932, 0.3139, 0.1432], ["C", "2i", 0.459, 0.7561, 0.4193], ["C", "2i", 0.4969, 0.7994, 0.3331], ["H", "2i", 0.0302, 0.2507, 0.941], ["H", "2i", 0.1585, 0.8931, 0.9467], ["H", "2i", 0.1704, 0.9552, 0.7891], ["H", "2i", 0.1887, 0.1092, 0.5246], ["H", "2i", 0.2077, 0.6155, 0.4966], ["H", "2i", 0.2195, 0.4412, 0.9788], ["H", "2i", 0.3388, 0.1198, 0.6772], ["H", "2i", 0.3685, 0.2385, 0.9547], ["H", "2i", 0.448, 0.6091, 0.8749], ["H", "2i", 0.4543, 0.6734, 0.7206], ["H", "2i", 0.4709, 0.7226, 0.5991], ["O", "2i", 0.0324, 0.9309, 0.6294], ["F", "2i", 0.0615, 0.4142, 0.7952], ["F", "2i", 0.1275, 0.5061, 0.6315], ["F", "2i", 0.3574, 0.7795, 0.1788]], "relaxed_in": "r²SCAN+rVV10", "starting_structure": "a measured one from the Crystallography Open Database"}, "values": {"filled_shells": {"C 2p": {"electrons_per_atom": 2.7, "centre_eV": -4.88, "lower_mark_eV": -9.6, "upper_mark_eV": -0.9}, "H 1s": {"electrons_per_atom": 0.7, "centre_eV": -5.51, "lower_mark_eV": -9.7, "upper_mark_eV": -3.0}, "O 2p": {"electrons_per_atom": 4.6, "centre_eV": -2.9, "lower_mark_eV": -6.4, "upper_mark_eV": -0.4}, "F 2p": {"electrons_per_atom": 5.2, "centre_eV": -6.43, "lower_mark_eV": -9.6, "upper_mark_eV": -3.5}}, "shares_within_0.3_eV_of_the_valence_band_top_percent": {"C 2p": 85, "O 2p": 7, "F 2p": 6, "the rest": 1}, "shares_within_0.3_eV_of_the_conduction_band_bottom_percent": {"C 2p": 80, "O 2p": 15, "F 2p": 1, "H 1s": 1, "the rest": 3}, "shares_of_the_highest_filled_state_percent": {"C 2p": 89, "F 2p": 5, "O 2p": 5, "the rest": 1}, "shares_of_the_lowest_empty_state_percent": {"C 2p": 81, "O 2p": 13, "F 2p": 2, "H 1s": 1, "the rest": 3}}, "ground_state": {"method": "r²SCAN+rVV10", "program": "our DFT code", "energy_above_hull_meV_per_atom": 254, "magnetic_order": "none"}, "notes_on_the_results": {"notes": ["The remaining notes are on the crystal's structure and ground state.", "Its volume ends 9% smaller than in the measured structure from which it began. The calculation leaves out thermal and zero-point expansion."]}, "run_times": {"this_property": ["Our DFT code, r²SCAN+rVV10 single point with density of states (62 atoms, 60 k-points, 352-point k-mesh for the density of states): 3.9 min on 16 vCPUs (Intel Xeon)."]}}